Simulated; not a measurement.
{"formula": "TiZn3", "space_group": "Pm-3m", "property": "Bader charges", "method": {"name": "r²SCAN, with Bader's analysis of the density", "program": "our DFT code", "known_error": "In our tests on over 100 crystals, our DFT code's and VASP's mean charges of an element differed by 0.01 e in the median, and by about 0.3 e at most, in perchlorates, where our DFT code's match a calculation with all the electrons."}, "notes": ["A Bader charge is not an oxidation state: in a salt it's usually smaller, and in an alloy it also counts how the atoms share the space.", "Our own script averages the atoms' charges, and gives any maximum of the density on a bond between two like atoms of a non-metal or metalloid to those atoms.", "Electrons between the atoms, as in an electride, count as an atom's unless the density has a maximum there."], "caution": "The crystal's structure or ground state is in some doubt; see the notes after the results.", "values": {"mean_charges_e": {"Ti": 1.24, "Zn": -0.41}, "mean_basin_volumes_Å3": {"Ti": 11.1, "Zn": 15.7}}, "structure": {"cell": {"a": 3.878}, "sites": [["Ti", "1a", 0, 0, 0], ["Zn", "3c", 0, 0.5, 0.5]], "relaxed_in": "r²SCAN", "starting_structure": "a measured one from the Crystallography Open Database"}, "ground_state": {"method": "r²SCAN", "program": "our DFT code", "energy_above_hull_meV_per_atom": 1, "magnetic_order": "antiferromagnetic"}, "notes_on_the_results": {"notes": ["The remaining notes are on the crystal's structure and ground state.", "Only some starts reach its moments, and DFT often gives such a metal moments that the real one lacks, so this one's may not be real."]}, "run_times": {"this_property": ["Our DFT code, r²SCAN single point with Bader charges (8 atoms, 9×9×9 k-mesh, spin-polarised): 11 s on 4 vCPUs (AMD EPYC)."]}}